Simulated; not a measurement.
{"formula": "MnPd3Sn", "space_group": "C2/c", "property": "magnetic ground state among collinear orders", "method": {"name": "r²SCAN", "program": "dft", "known_error": "On metals of V to Ni other than oxides and halides in our tests, it told rightly whether a magnet has a net moment or is an antiferromagnet in 82 of 96, made strong magnets' net moments 14% too large on average, and gave moments to 13 of 22 that have no magnetic order. Its competing phases and elements may have used any of our builds. Put on one zero, their energies agreed within 0.13 meV per atom in nine of ten, but about one magnetic run in fifty ended in another state."}, "notes": ["The moments are spins alone, and a site's is that within a sphere whose radius is about 0.4 of its atom's shortest bond.", "A label such as Pd2 counts that element's sites, in the structure's order.", "The values with spin–orbit coupling rest on a further run, with no atom moved and the spins started along c. All the others leave it out.", "Plain r²SCAN's moments in the antiferromagnetic metals that we tested were about right where the measured ones are large, but 1 to 2 μB too high where those are about 2 μB or less. Plain r²SCAN also gives moments, small or large, to many metals that have no magnetic order."], "caution": "Some of these results are doubtful; see the notes after them.", "values": {"magnetic_order": "antiferromagnetic", "kind_of_order_is_decided_in_this_method": true, "net_moment_μB_per_formula_unit": 0.0, "site_moments_μB": {"Mn": [4.16, -4.16], "Pd2": [0.04, -0.04], "Pd3": [0.09, -0.09]}, "with_spin_orbit": {"sizes_of_spin_moments_μB": {"Mn": 4.16}}, "without_it_on_the_same_k_points": {"sizes_of_spin_moments_μB": {"Mn": 4.16}}, "list_of_orders": [{"order": "the ground state's order (spins opposed in half of the Mn–Mn pairs at 4.39 Å, half at 4.64 Å and none at 4.90 Å)", "energy_meV_per_magnetic_atom": -13.3}, {"order": "spins opposed in all of the Mn–Mn pairs at 4.39 Å, all at 4.64 Å and half at 4.90 Å", "energy_meV_per_magnetic_atom": -5.7}, {"order": "spins opposed in none of the Mn–Mn pairs at 4.39 Å, all at 4.64 Å and half at 4.90 Å", "energy_meV_per_magnetic_atom": -5.5}, {"order": "spins opposed in all of the Mn–Mn pairs at 4.39 Å, none at 4.64 Å and all at 4.90 Å", "energy_meV_per_magnetic_atom": -0.5}, {"order": "parallel spins", "energy_meV_per_magnetic_atom": 0}]}, "structure": {"cell": {"a": 4.618, "b": 15.067, "c": 4.628, "beta": 96.3}, "sites": [["Mn", "4e", 0, 0.1433, 0.25], ["Pd", "4e", 0, 0.5555, 0.25], ["Pd", "4e", 0, 0.75, 0.25], ["Pd", "4e", 0, 0.946, 0.25], ["Sn", "4e", 0, 0.3547, 0.25]], "relaxed_in": "r²SCAN", "starting_structure": "a calculated one from the Alexandria database"}, "ground_state": {"method": "r²SCAN", "program": "dft", "energy_above_hull_meV_per_atom": 31}, "notes_on_the_results": {"notes": ["By their coarse meshes of k-points, the list's energies can be several meV off.", "Spins are opposed in half of the Mn–Mn pairs at 4.46 Å and in half at 4.62 Å. The spins form (110) layers 1.3 to 3.1 Å apart, two up and two down.", "This is the lowest state found from nine collinear starts. The list's distances and energies, per Mn, are from rougher runs with fewer k-points, on the structure to which parallel spins first relaxed. With the two compared states relaxed and with the full k-points, this state lies 14.2 meV per Mn below parallel spins. The list leaves out further states, from +3.0 up.", "In its magnetic order, a distortion shifts atoms by up to 0.02 Å, which is averaged out in the structure that is given."]}}